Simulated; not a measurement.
{"material": "amorphous SiO₂/largely crystalline HfO₂ with an oxide layer of Tl, at 10.9×10¹⁴ cations/cm²", "family": "thinner and thicker dipole layers between amorphous silica and largely crystalline hafnia", "design": {"dopant": "Tl", "codopant": null, "share": 50, "cations": 12}, "added_cations_1e14_per_cm2": {"Tl": 10.88}, "method": "Learned potentials made this structure. NEP89 quenched the two films, and PET-MAD relaxed them, and then, with every mass set to 25 u, melted the middle of the stack at 5000 K, held it at 3200 K for 4.5 ps, cooled it to 1400 K in 9 ps and then to 100 K, and relaxed it. r²SCAN at 500 eV (PAW, Γ point, dipole correction) then relaxed it for up to 12 steps, towards 0.12 eV/Å. Atoms tagged 0 stayed where the potentials put them, and those tagged 2 moved as one body. The undoped stacks' and crystalline oxides' values were calculated beforehand in the DFT code, with the same PAW files. A threshold shift is the vacuum step of a blank, which is the same stack with a layer of HfO₂, less this stack's. The blank's layer has as many cations as this one. What HSE06 adds to the blank is taken from a blank with eight. No cell was tested for whether bonds still join the silica to the hafnia.", "check_against_measurements": "At this dose the method failed its check. With La, Al and Y, mean shifts from the blank were 0.37 V off, where predicting no shift gives 0.29, though the three came out in the measured order. From the stack with no layer, which wasn't the check's zero, they were 0.20 V off. The measured values were interpolated or scaled from other doses, and the other elements and quantities are unchecked at this one. No measured shift was compared for Tl.", "limits": "There is no silicon channel, gate metal or fixed charge, and the layer was put at the interface by hand. The potentials have no explicit long-range electrostatics. PET-MAD's energies favour large dipoles more than r²SCAN's do, so it probably exaggerates differences between layers. The slab's free faces can set its gap. The melt's height is fixed by an assumed volume for each oxide, which the added thickness mostly repeats.", "note": "This is one small glass. Its step scatters from glass to glass by 0.6 to 1.2 V, depending on the layer, so only the mean of many is a prediction. A state's shares are as the DFT code divides it among the atoms, and another division would give other shares.", "zero_of_the_shifts": "The blank only adds HfO₂ to HfO₂, which should shift nothing, yet its vacuum step lies 0.41 ± 0.05 V from that of the stack with no layer, for an unknown cause. So the zero of these shifts is unsure by about that much, and those from the blank were mostly more negative than the measured ones.", "threshold_shift_of_all_cells_V": {"mean": -1.462, "standard_error": 0.076, "cells": 119, "mean_from_the_stack_with_no_layer": -1.042}, "r2SCAN": {"vacuum_step_hafnia_less_silica_eV": -0.279, "slab_gap_eV": 2.365, "highest_filled_state_shares": {"Si": 0.01, "O": 0.51, "Hf": 0.03, "Tl": 0.45}, "lowest_empty_state_shares": {"Si": 0.0, "O": 0.21, "Hf": 0.02, "Tl": 0.76}, "threshold_shift_V": -0.767, "largest_force_left_eV_per_angstrom": 0.118, "dopants": {"Tl": {"effective_coordination_number": 2.7, "oxygen_bond_angstrom": 2.503, "share_of_its_oxygens_on_Si": 0.3, "share_of_its_oxygens_on_Hf": 0.7}}, "Si_O_Si_bridges": 46, "oxygens_on_one_Si": 4, "O_O_bonds": 0}, "structure_from_the_learned_potentials": {"cell_angstrom": [10.5, 10.5, 31.0], "elements": "Si O O Si Si Si Si O O Si Si O Si O O O O O O Si O O Si O O O O Si O Si O Si O O O O O O Si O O O Si O Si O Si Si O Si O Si Si O O Si O O O O O O O Si O Si O O O O O O O O O Hf Hf Hf O O O Hf O Hf O Hf O Hf Hf Hf O O O Hf O O Hf Hf O O Hf Hf O O O Hf O O Hf O O Hf O O O O O Hf Hf O O Hf O O Hf O O Hf Hf O O O O O O O O O O O Hf O O O O O Tl Tl Tl O Tl Tl Tl Tl O Tl O Tl O Tl Tl Tl", "tags": "000110000011010101110110011001011111011101001111100011011110010010101010121212222212222122112112112121211122111211212122112212222111211211211122111111111111111111", "positions_angstrom": [[0.76, 0.581, 6.189], [4.452, 4.374, 8.355], [8.65, 3.185, 7.078], [3.577, 3.441, 12.257], [9.746, 5.38, 10.537], [4.683, 7.5, 6.888], [5.706, 1.906, 6.281], [0.191, 9.733, 6.896], [2.17, 0.05, 5.536], [8.631, 1.666, 6.489], [6.102, 7.14, 10.814], [4.492, 7.368, 10.642], [9.533, 9.768, 8.038], [10.038, 2.142, 11.634], [4.379, 6.017, 6.276], [0.397, 4.823, 11.54], [1.183, 1.844, 7.114], [2.091, 0.189, 11.915], [6.869, 3.394, 12.542], [9.883, 1.64, 13.209], [5.341, 3.475, 6.017], [5.851, 10.254, 9.629], [7.29, 4.976, 12.554], [3.704, 10.429, 7.792], [3.813, 7.754, 8.244], [4.556, 9.959, 11.882], [10.13, 6.912, 10.116], [9.352, 4.511, 7.682], [2.787, 3.875, 6.378], [0.564, 3.337, 12.115], [4.206, 8.718, 5.898], [6.901, 1.875, 13.208], [10.275, 9.58, 9.481], [7.633, 5.566, 13.988], [0.226, 3.009, 13.727], [6.834, 0.723, 12.003], [7.197, 1.58, 5.739], [6.696, 8.54, 11.466], [3.266, 4.324, 9.457], [6.1, 5.935, 11.893], [8.646, 0.603, 7.731], [4.067, 4.026, 10.819], [1.56, 3.396, 7.326], [2.054, 3.38, 8.871], [3.209, 7.289, 9.64], [2.071, 2.974, 11.859], [0.385, 8.353, 10.356], [3.57, 0.719, 11.583], [1.985, 8.236, 10.074], [7.62, 7.162, 8.037], [9.89, 1.242, 5.496], [4.726, 0.668, 8.822], [6.047, 10.034, 11.242], [4.179, 1.94, 12.473], [8.622, 8.436, 8.034], [1.179, 9.718, 12.861], [6.991, 6.819, 9.506], [3.763, 1.194, 10.023], [3.69, 4.448, 13.478], [9.582, 4.357, 9.278], [0.354, 4.46, 7.047], [0.23, 8.76, 11.913], [4.675, 0.869, 5.562], [4.265, 4.461, 6.731], [0.095, 0.244, 13.564], [3.661, 10.243, 6.166], [2.6, 5.802, 9.594], [8.454, 5.859, 7.453], [8.439, 5.292, 11.447], [5.608, 1.663, 7.898], [5.981, 1.749, 14.491], [6.298, 7.531, 7.15], [3.002, 3.243, 16.56], [6.502, 1.605, 25.502], [2.227, 1.027, 18.501], [5.064, 1.604, 23.976], [6.051, 1.569, 20.129], [10.319, 5.1, 23.972], [6.176, 10.353, 23.689], [8.947, 5.098, 25.44], [3.65, 6.86, 23.497], [10.314, 1.604, 23.973], [7.229, 3.241, 19.806], [5.061, 8.605, 23.982], [3.648, 10.357, 23.494], [7.649, 10.352, 25.074], [8.908, 3.344, 23.489], [3.435, 6.855, 21.313], [7.652, 6.852, 25.074], [7.652, 3.349, 25.072], [5.01, 6.867, 20.009], [4.615, 3.369, 19.854], [3.69, 8.609, 25.454], [0.89, 5.1, 20.237], [7.617, 5.308, 21.231], [8.902, 6.854, 23.49], [3.378, 10.288, 21.443], [8.77, 10.334, 21.297], [1.25, 8.604, 25.501], [10.023, 6.57, 19.712], [2.399, 6.854, 25.079], [8.649, 3.315, 21.371], [6.185, 3.352, 23.681], [7.547, 1.555, 21.619], [2.24, 5.057, 21.749], [3.32, 3.317, 21.448], [0.935, 3.352, 23.681], [6.508, 5.1, 25.502], [0.629, 1.712, 19.725], [2.063, 3.466, 19.602], [4.806, 8.631, 21.867], [2.401, 3.352, 25.075], [2.333, 6.385, 19.605], [10.194, 1.842, 17.862], [0.928, 6.854, 23.688], [2.355, 8.64, 21.075], [0.926, 10.355, 23.688], [8.964, 6.913, 21.385], [2.397, 10.355, 25.078], [8.942, 8.604, 25.444], [6.105, 8.385, 18.021], [5.94, 8.78, 19.933], [3.692, 1.604, 25.45], [3.657, 3.35, 23.493], [6.017, 4.967, 20.077], [6.177, 6.855, 23.691], [1.255, 5.101, 25.501], [10.313, 8.605, 23.974], [5.068, 5.101, 23.977], [7.624, 8.363, 20.962], [6.31, 5.402, 18.185], [9.976, 8.64, 21.904], [8.898, 10.355, 23.487], [4.772, 5.024, 21.824], [4.657, 10.382, 19.91], [6.502, 8.603, 25.504], [10.006, 3.506, 19.866], [10.055, 1.657, 21.732], [1.25, 1.607, 25.503], [2.255, 1.487, 21.232], [3.5, 2.5, 18.263], [10.09, 5.097, 21.891], [3.696, 5.103, 25.446], [8.942, 1.599, 25.447], [10.069, 10.45, 19.789], [1.974, 8.828, 13.895], [4.405, 6.656, 17.522], [7.881, 6.935, 17.287], [8.808, 10.366, 17.635], [7.273, 10.482, 19.699], [1.055, 8.401, 18.958], [1.209, 1.369, 16.183], [5.537, 3.919, 15.483], [8.479, 7.784, 13.921], [5.349, 1.712, 18.056], [5.599, 0.069, 16.312], [4.799, 1.666, 21.832], [8.64, 3.635, 17.536], [8.418, 1.629, 13.798], [1.899, 4.872, 15.3], [2.667, 9.107, 16.103], [4.104, 6.974, 13.511]]}, "structure_after_r2SCAN": {"cell_angstrom": [10.5, 10.5, 31.0], "elements": "Si O O Si Si Si Si O O Si Si O Si O O O O O O Si O O Si O O O O Si O Si O Si O O O O O O Si O O O Si O Si O Si Si O Si O Si Si O O Si O O O O O O O Si O Si O O O O O O O O O Hf Hf Hf O O O Hf O Hf O Hf O Hf Hf Hf O O O Hf O O Hf Hf O O Hf Hf O O O Hf O O Hf O O Hf O O O O O Hf Hf O O Hf O O Hf O O Hf Hf O O O O O O O O O O O Hf O O O O O Tl Tl Tl O Tl Tl Tl Tl O Tl O Tl O Tl Tl Tl", "tags": "000110000011010101110110011001011111011101001111100011011110010010101010121212222212222122112112112121211122111211212122112212222111211211211122111111111111111111", "positions_angstrom": [[0.76, 0.581, 6.189], [4.452, 4.374, 8.355], [8.65, 3.185, 7.078], [3.506, 3.445, 12.263], [9.709, 5.388, 10.539], [4.683, 7.5, 6.888], [5.706, 1.906, 6.281], [0.191, 9.733, 6.896], [2.17, 0.05, 5.536], [8.631, 1.666, 6.489], [6.088, 7.151, 10.826], [4.475, 7.357, 10.638], [9.533, 9.768, 8.038], [9.97, 2.197, 11.644], [4.379, 6.017, 6.276], [0.341, 4.876, 11.585], [1.183, 1.844, 7.114], [2.029, 0.198, 11.866], [6.778, 3.379, 12.49], [9.825, 1.683, 13.216], [5.341, 3.475, 6.017], [5.832, 10.251, 9.629], [7.248, 4.943, 12.527], [3.704, 10.429, 7.792], [3.813, 7.754, 8.244], [4.505, 9.962, 11.863], [10.087, 6.922, 10.107], [9.352, 4.511, 7.682], [2.787, 3.875, 6.378], [0.515, 3.373, 12.127], [4.206, 8.718, 5.898], [6.836, 1.883, 13.208], [10.27, 9.59, 9.474], [7.654, 5.442, 13.98], [0.194, 3.035, 13.732], [6.782, 0.733, 12.003], [7.197, 1.58, 5.739], [6.666, 8.551, 11.468], [3.265, 4.32, 9.464], [6.084, 5.957, 11.914], [8.646, 0.603, 7.731], [4.048, 4.019, 10.831], [1.56, 3.396, 7.326], [2.054, 3.38, 8.871], [3.197, 7.286, 9.637], [2.006, 3.006, 11.801], [0.361, 8.354, 10.354], [3.516, 0.72, 11.566], [1.958, 8.221, 10.058], [7.62, 7.162, 8.037], [9.89, 1.242, 5.496], [4.726, 0.668, 8.822], [6.01, 10.036, 11.251], [4.081, 1.935, 12.487], [8.622, 8.436, 8.034], [1.118, 9.751, 12.84], [6.975, 6.833, 9.504], [3.751, 1.202, 10.007], [3.588, 4.452, 13.487], [9.582, 4.357, 9.278], [0.354, 4.46, 7.047], [0.19, 8.768, 11.9], [4.675, 0.869, 5.562], [4.265, 4.461, 6.731], [0.043, 0.282, 13.542], [3.661, 10.243, 6.166], [2.592, 5.796, 9.577], [8.454, 5.859, 7.453], [8.375, 5.262, 11.398], [5.608, 1.663, 7.898], [5.91, 1.739, 14.48], [6.298, 7.531, 7.15], [3.001, 3.292, 16.671], [6.508, 1.628, 25.601], [2.277, 1.047, 18.581], [5.07, 1.627, 24.075], [6.08, 1.587, 20.24], [10.325, 5.122, 24.071], [6.182, 10.376, 23.788], [8.952, 5.121, 25.539], [3.656, 6.882, 23.596], [10.32, 1.626, 24.072], [7.257, 3.257, 19.907], [5.067, 8.628, 24.081], [3.654, 10.38, 23.593], [7.655, 10.375, 25.173], [8.914, 3.367, 23.588], [3.455, 6.874, 21.414], [7.658, 6.875, 25.174], [7.658, 3.372, 25.171], [5.026, 6.884, 20.095], [4.646, 3.404, 19.946], [3.696, 8.632, 25.553], [0.913, 5.118, 20.338], [7.642, 5.321, 21.335], [8.908, 6.877, 23.589], [3.411, 10.31, 21.543], [8.801, 10.345, 21.39], [1.256, 8.627, 25.6], [10.03, 6.573, 19.802], [2.405, 6.877, 25.178], [8.675, 3.335, 21.47], [6.191, 3.375, 23.78], [7.567, 1.575, 21.72], [2.251, 5.072, 21.863], [3.346, 3.35, 21.55], [0.941, 3.374, 23.78], [6.513, 5.123, 25.601], [0.658, 1.728, 19.811], [2.091, 3.494, 19.688], [4.839, 8.656, 21.951], [2.407, 3.374, 25.174], [2.369, 6.391, 19.716], [10.268, 1.863, 17.924], [0.934, 6.876, 23.787], [2.384, 8.664, 21.193], [0.932, 10.378, 23.787], [8.989, 6.93, 21.488], [2.403, 10.378, 25.177], [8.948, 8.627, 25.544], [6.162, 8.396, 18.114], [5.967, 8.799, 20.033], [3.698, 1.627, 25.55], [3.663, 3.373, 23.592], [6.052, 4.99, 20.185], [6.183, 6.878, 23.79], [1.261, 5.124, 25.6], [10.319, 8.627, 24.073], [5.074, 5.124, 24.076], [7.655, 8.361, 21.028], [6.428, 5.468, 18.304], [9.99, 8.662, 21.993], [8.904, 10.377, 23.586], [4.795, 5.046, 21.916], [4.693, 10.404, 20.003], [6.508, 8.626, 25.603], [10.028, 3.518, 19.955], [10.076, 1.672, 21.815], [1.255, 1.63, 25.602], [2.286, 1.507, 21.303], [3.523, 2.539, 18.369], [10.112, 5.116, 21.985], [3.702, 5.126, 25.545], [8.948, 1.622, 25.546], [10.078, 10.48, 19.857], [1.92, 8.86, 13.868], [4.506, 6.678, 17.604], [8.039, 6.987, 17.531], [8.829, 10.431, 17.714], [7.301, 10.5, 19.803], [1.121, 8.427, 19.049], [1.312, 1.37, 16.262], [5.549, 3.892, 15.543], [8.765, 7.5, 14.121], [5.369, 1.747, 18.134], [5.54, 0.085, 16.426], [4.816, 1.696, 21.93], [8.662, 3.632, 17.65], [8.36, 1.676, 13.798], [1.908, 4.896, 15.417], [2.589, 9.031, 16.097], [4.039, 6.986, 13.515]]}, "run_times": ["melt and quench of 2 cells with the learned potential PET-MAD, 64 runs (162 atoms): 2,665 to 5,609 s each on 4 vCPUs (AMD EPYC, Intel Xeon).", "r²SCAN relaxation, 119 runs (162 atoms): 107 to 829 s each on 16 vCPUs (AMD EPYC, Intel Xeon).", "HSE06 single point, 4 runs (162 atoms): 426 to 900 s each on 16 vCPUs (AMD EPYC, Intel Xeon)."]}